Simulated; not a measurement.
{"formula": "SrLaON", "space_group": "R3m", "property": "lattice thermal conductivity", "of": {"temperature_K": 600}, "method": {"name": "the phonons' Boltzmann equation with three-phonon, four-phonon and isotope scattering, and wave-like tunnelling between branches, on forces from r²SCAN", "program": "The DFT code, phono3py 4.13 and FourPhonon 1.3, with our own scripts for the force constants", "known_error": "In our test of r²SCAN near 300 K on 7 crystals with such strongly damped phonons, it was typically a factor of 1.4 from the measured value, and mostly too low."}, "notes": ["The crystal is taken as perfectly ordered, and any mixing of its elements on one kind of site, as in a solid solution, would usually lower the conductivity, and greatly if their masses differ widely.", "The conductivity is a mean over directions, for the perfect lattice as it is at 0 K, whether or not that survives to this temperature.", "The force constants were fitted to the forces in 150 randomly displaced supercells, with Born charges found by perturbation theory with r²SCAN.", "The strongest bonds set the cubic forces' share, which says little of a loosely held atom.", "The carriers' medians are weighted by the heat that each mode carries, and that of the free path needn't be the product of the other two. These medians follow whichever modes still carry the heat, so more scattering can raise them.", "Branches are counted from the lowest at each wavevector.", "The phonons' mesh has 3,249 wavevectors, and a listed mode's share of the heat is that of all its equivalent wavevectors together. The modes nearest Γ also stand for the longer waves that the mesh misses, so their shares, and those of the lowest frequencies, depend on the mesh. The four-phonon rates are sampled at random, so the lifetime and share of a mode that is scattered mostly that way can be far off.", "Tunnelling between branches is in the conductivity, and is left out of the shares of the heat and of the medians.", "Wavevectors q are in the reciprocal axes of the conventional cell.", "The remaining notes are on the crystal's structure and ground state.", "The gap in r²SCAN is typically 20 to 30% too narrow, by our tests."], "caution": "Some of these results are doubtful; see the notes after them.", "structure": {"cell": {"a": 3.722, "c": 18.144}, "sites": [["Sr", "3a", 0, 0, 0], ["La", "3a", 0, 0, 0.4969], ["O", "3a", 0, 0, 0.2518], ["N", "3a", 0, 0, 0.7624]], "relaxed_in": "r²SCAN", "starting_structure": "a calculated one from the Alexandria database"}, "values": {"conductivity_W_per_m_K": 2.8, "conductivity_by_axis_W_per_m_K": {"a": 3.1, "b": 3.1, "c": 2.1}, "isotopically_pure_conductivity_W_per_m_K": 2.8, "conductivity_in_100_nm_grains_W_per_m_K": 2.3, "conductivity_by_axis_within_one_100_nm_grain_W_per_m_K": {"a": 2.6, "b": 2.6, "c": 1.7}, "frequency_below_which_heat_is_carried_in_100_nm_grains_cm-1": {"50%": 87, "90%": 202}, "percent_of_heat_by_the_lowest_three_branches_in_100_nm_grains": 66, "lattice_thermal_diffusivity_mm2_per_s": 1.3, "isochoric_heat_capacity_MJ_per_m3_K": 2.22, "heat_carriers": {"median_free_path_nm": 6.9, "median_speed_km_per_s": 2.8, "median_lifetime_ps": 2.5, "percent_of_heat_capacity_that_carries_half_the_heat": 2.2}, "frequency_below_which_heat_is_carried_cm-1": {"50%": 75, "90%": 178}, "percent_of_heat_by_frequency_cm-1": {"0 to 50": 31, "50 to 100": 34, "100 to 150": 22, "150 to 200": 5, "200 to 250": 2, "250 to 300": 1, "300 to 350": 1, "over 350": 4}, "percent_of_heat_by_branch": {"1": 13, "2": 33, "3": 25, "4": 10, "5": 8, "6": 3, "7 to 12": 8}, "modes_that_carry_the_most_heat": [{"branch": 3, "at": "q = (1/19, 0, 0)", "equivalent_wavevectors": 6, "frequency_cm-1": 31, "speed_km_per_s": 5.7, "lifetime_ps": 21, "percent_of_heat": 4.8}, {"branch": 3, "at": "q = (0, 0, 1/3)", "equivalent_wavevectors": 2, "frequency_cm-1": 33, "speed_km_per_s": 5.3, "lifetime_ps": 30, "percent_of_heat": 2.6}, {"branch": 3, "at": "q = (0, 1/19, 1/3)", "equivalent_wavevectors": 6, "frequency_cm-1": 45, "speed_km_per_s": 5.4, "lifetime_ps": 11, "percent_of_heat": 2.2}, {"branch": 2, "at": "q = (1/19, 0, 0)", "equivalent_wavevectors": 6, "frequency_cm-1": 17, "speed_km_per_s": 3.2, "lifetime_ps": 28, "percent_of_heat": 2.0}, {"branch": 2, "at": "q = (0, 1/19, 1/3)", "equivalent_wavevectors": 6, "frequency_cm-1": 26, "speed_km_per_s": 3.1, "lifetime_ps": 25, "percent_of_heat": 1.8}, {"branch": 3, "at": "q = (1/19, 1/19, 0)", "equivalent_wavevectors": 6, "frequency_cm-1": 53, "speed_km_per_s": 5.4, "lifetime_ps": 10, "percent_of_heat": 1.7}, {"branch": 2, "at": "q = (1/19, 0, 1/3)", "equivalent_wavevectors": 6, "frequency_cm-1": 26, "speed_km_per_s": 3.1, "lifetime_ps": 25, "percent_of_heat": 1.7}, {"branch": 2, "at": "q = (1/19, 1/19, 0)", "equivalent_wavevectors": 6, "frequency_cm-1": 31, "speed_km_per_s": 3.2, "lifetime_ps": 27, "percent_of_heat": 1.6}], "heat_capacity_weighted_anharmonic_linewidth_percent_of_frequency": 7.9, "cubic_forces_at_classical_thermal_displacements_percent_of_harmonic": 21, "four_phonon_percent_of_heat_carrying_phonons_scattering": 18, "tunnelling_percent_of_conductivity": 12}, "ground_state": {"method": "r²SCAN", "program": "dft", "energy_above_hull_meV_per_atom": 29, "magnetic_order": "none"}, "notes_on_the_results": {"notes": ["The conductivity would be 20% higher without four-phonon scattering, and 1% lower in the relaxation-time approximation.", "Our own correction for the longest sound waves, which phono3py's mesh samples poorly, gives 7% of the conductivity.", "The grains' walls are taken to scatter every phonon. The conductivity in grains includes 0.34 W/(m K) of tunnelling, which was calculated again with the walls' scattering added to the modes' widths. The values by axis within one grain include tunnelling.", "Tunnelling isn't calculated again for the mean values without four-phonon scattering and with one isotope of each element, but is held at 0.34 W/(m K).", "By the fitted force constants, the lowest optical mode at Γ is 87 cm⁻¹, moving the atoms mostly perpendicular to c, with 55% of its kinetic energy on Sr and 42% on La; and the lowest mode of the waves that double the cell, at q = (0, 0, 3/2), is 54 cm⁻¹, moving the atoms mostly perpendicular to c, with 86% of its kinetic energy on La and 11% on Sr. A mode can be low because its atoms are heavy, so these shares needn't show which atom is held most loosely.", "At 600 K its phonons are strongly damped. Heat then also shifts their frequencies, which is left out, and can change the value by a third or more.", "A separate calculation of its harmonic spectrum, by frozen waves, found no imaginary mode at its own wavevectors."]}, "run_times": {"this_property": ["Drawing of randomly displaced supercells: 1 s on 4 vCPUs (AMD EPYC).", "r²SCAN single point, 14 runs (32 atoms): from 10 s (18 k-points) to 15 s (24 k-points) on 16 vCPUs (AMD EPYC), summing to 2.9 min.", "r²SCAN single point, 140 runs: from 11 s (16 atoms, 3×3×3 k-mesh) to 32 s (28 atoms, 20 k-points) on 4 vCPUs (AMD EPYC), summing to 45 min.", "r²SCAN DFPT permittivity and Born charges with their ground state (4 atoms, 196 k-points, further k-points of its own for the field's response): 20 s on 4 vCPUs (AMD EPYC).", "phono3py and FourPhonon, phonon Boltzmann transport with three-phonon scattering and randomly sampled four-phonon processes, after a fit of force constants to given forces (4 atoms, 3,249 three-phonon q-points): 2.5 min on 16 vCPUs (AMD EPYC).", "Together these used 4.5 vCPU-hours."]}}